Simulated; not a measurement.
{"formula": "CrAu8", "space_group": "I4/mmm", "property": "electric field gradients and quadrupole couplings", "method": {"name": "r²SCAN", "program": "dft", "known_error": "These runs use the DFT code's usual PAW data, as the ground state did."}, "notes": ["The gradients are for atoms at rest. Vzz is the tensor's principal value of largest size. A coupling is the size of eQVzz/h, for the isotope's tabulated quadrupole moment Q (Stone, IAEA, INDC(NDS)-0833, 2021). A site's number counts its element's sites in the structure's order.", "Spin–orbit coupling is left out, which can move the gradients at and beside Au. In our tests it moved some heavy elements' by next to nothing, and Bi's in Bi₂Se₃ by over half.", "The gradients are those of the magnetic state, whose order, uneven filling of the orbitals or slight distortion can give a site a gradient or an asymmetry that the structure's symmetry forbids. Where it makes a site's atoms differ, the largest is given. An NQR line leaves out the hyperfine field of that order, which would split it.", "The remaining notes are on the crystal's structure and ground state.", "r²SCAN puts the magnetic metals Cr, Fe and Co too low in energy beside many of their compounds, so one that has been made can seem unstable, most of all where that element is among its competing phases.", "r²SCAN can give a metal moments that are too large, or that the real one lacks, and can choose the wrong order."], "caution": "Some of these results are doubtful; see the notes after them.", "values": {"sites": {"Cr": {"Vzz_1e21_V_per_m2": -0.33, "asymmetry": 0.0, "isotope": "53Cr", "quadrupole_coupling_size_MHz": 1.18, "highest_NQR_line_MHz": 0.592}, "Au1": {"Vzz_1e21_V_per_m2": -3.34, "asymmetry": 0.52, "Vzz_axis": "at right angles to c", "isotope": "197Au", "quadrupole_coupling_size_MHz": 44.2, "highest_NQR_line_MHz": 23.1}, "Au2": {"Vzz_1e21_V_per_m2": 2.76, "asymmetry": 0.46, "Vzz_axis": "at right angles to c (along its bonds to Au and Cr)", "isotope": "197Au", "quadrupole_coupling_size_MHz": 36.5, "highest_NQR_line_MHz": 18.9}}}, "structure": {"cell": {"a": 8.729, "c": 4.094}, "sites": [["Cr", "2a", 0, 0, 0], ["Au", "8h", 0.3366, 0.3366, 0], ["Au", "8i", 0.3305, 0, 0]], "relaxed_in": "r²SCAN", "starting_structure": "a calculated one from the Alexandria database"}, "ground_state": {"method": "r²SCAN", "program": "dft", "energy_above_hull_meV_per_atom": 8, "magnetic_order": "ferromagnetic"}, "notes_on_the_results": {"notes": ["By Löwdin's projections in the DFT code, Au1's d orbitals hold 9.76 electrons, and dxy + dx²−y² − (dxz + dyz)/2 − dz² is 0.00, with z along the axis of Vzz; Au2's d orbitals hold 9.77 electrons, and dxy + dx²−y² − (dxz + dyz)/2 − dz² is 0.00, with z along the axis of Vzz. These counts move charge from anions to cations, so they compare only between sites with like neighbours, and to about 0.03 electron. A positive imbalance makes Vzz more positive, but uneven p orbitals, which aren't counted, often outweigh it.", "The gradient at Au1 and Au2 is less sure than the known error says. Those of linear gold(I) were 11 to 38% too small, and those of square-planar gold(III) up to 1.9 mm/s off, most of all where the measured one is near zero.", "At Cr, a coarser mesh of k-points may change the gradient by up to a quarter, or by 0.04 × 10²¹ V/m² where it is small."]}, "run_times": {"this_property": ["r²SCAN single point with electric field gradients (9 atoms, 2,560 k-points, spin-polarised): 1.9 min on 16 vCPUs (Intel Xeon).", "r²SCAN single point with electric field gradients on a coarser k-mesh as a check (9 atoms, 1,296 k-points, spin-polarised): 2.3 min on 4 vCPUs (Intel Xeon).", "r²SCAN single point (9 atoms, 648 k-points, spin-polarised): 25 s on 16 vCPUs (AMD EPYC).", "Together these used 46 vCPU-minutes."]}}